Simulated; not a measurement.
{"formula": "Sr2SiS4", "space_group": "P2_1/m", "property": "phonon spectrum", "method": {"name": "harmonic phonons by finite displacements in r²SCAN", "program": "Our DFT code for the forces and phonopy 4.13 for the interpolation, with our own scripts for the force constants and sums", "known_error": "In our tests of r²SCAN, 11 of 136 crystals with a measured structure had an imaginary mode, and in 7 crystals whose lowest mode was at 20i to 73i cm⁻¹, VASP's lay within 9 cm⁻¹ of it."}, "notes": ["The force constants are from frozen waves at 8 distinct wavevectors, on a superlattice that is at least 13 Å across.", "The LO–TO splitting is from Born charges and ε∞ found by perturbation theory in our DFT code with r²SCAN.", "The optical frequencies at Γ are without the shift of the longitudinal modes.", "The zone's boundary is listed only where a wave doubles the cell.", "The dispersion's lines are in the reciprocal axes of the conventional cell, and run from Γ up to the wave that doubles the primitive cell. A point with * is interpolated, which is least sure for the lowest branches, and can make a real mode imaginary. At ζ = 0 the longitudinal modes have their shift for that direction.", "A negative frequency is an imaginary one.", "Wavevectors q are in the reciprocal axes of the conventional cell.", "The remaining notes are on the crystal's structure and ground state.", "The gap in r²SCAN is typically 20 to 30% too narrow, by our tests."], "caution": "Some of these results are doubtful; see the notes after them.", "values": {"has_imaginary_modes": true, "most_imaginary_frequency_cm-1": -31, "most_imaginary_at": "Γ", "highest_frequency_cm-1": 573, "optical_frequencies_at_gamma_cm-1": [-31, 38, 48, 76, 81, 88, 94, 97, 98, 103, 118, 121, 134, 144, 147, 154, 156, 159, 161, 169, 169, 187, 213, 216, 224, 225, 228, 270, 279, 288, 294, 407, 408, 520, 522, 523, 525, 540, 544], "highest_longitudinal_frequency_at_gamma_cm-1": 573, "frequencies_at_zone_boundary_cm-1": {"q = (1/2, 0, 0)": [-15, 19, 37, 51, 64, 73, 80, 81, 82, 88, 94, 103, 109, 111, 116, 134, 142, 146, 152, 155, 157, 164, 177, 183, 189, 212, 224, 226, 228, 229, 269, 280, 285, 298, 408, 411, 520, 521, 525, 527, 552, 564], "q = (1/2, 0, 1/2)": [10, 35, 37, 38, 45, 63, 64, 82, 88, 91, 101, 105, 112, 113, 118, 124, 147, 154, 156, 157, 158, 160, 165, 186, 196, 206, 217, 225, 226, 228, 276, 276, 291, 292, 406, 409, 522, 522, 523, 527, 552, 562], "q = (0, 0, 1/2)": [25, 28, 40, 58, 61, 61, 62, 79, 82, 91, 96, 103, 110, 110, 113, 123, 141, 151, 155, 160, 167, 168, 178, 180, 196, 206, 221, 222, 225, 228, 277, 278, 291, 291, 406, 408, 519, 523, 526, 532, 538, 570], "q = (0, 1/2, 1/2)": [46, 46, 58, 58, 76, 76, 83, 83, 86, 86, 100, 100, 113, 113, 126, 126, 139, 139, 154, 154, 166, 166, 192, 192, 217, 217, 218, 218, 239, 239, 270, 270, 277, 277, 403, 403, 519, 519, 525, 525, 552, 552], "q = (0, 1/2, 0)": [48, 48, 58, 58, 64, 64, 81, 81, 87, 87, 104, 104, 116, 116, 124, 124, 142, 142, 152, 152, 162, 162, 196, 196, 212, 212, 216, 216, 243, 243, 271, 271, 279, 279, 403, 403, 522, 522, 526, 526, 547, 547], "q = (1/2, 1/2, 0)": [49, 49, 62, 62, 71, 71, 73, 73, 87, 87, 108, 108, 114, 114, 123, 123, 136, 136, 156, 156, 172, 172, 195, 195, 212, 212, 220, 220, 237, 237, 271, 271, 278, 278, 404, 404, 522, 522, 538, 538, 540, 540], "q = (1/2, 1/2, 1/2)": [56, 56, 64, 64, 74, 74, 82, 82, 87, 87, 94, 94, 111, 111, 119, 119, 145, 145, 154, 154, 168, 168, 194, 194, 215, 215, 218, 218, 237, 237, 271, 271, 278, 278, 403, 403, 527, 527, 533, 533, 540, 540]}, "dispersion_cm-1": {"(ζ, 0, 0)": {"ζ = 0": [-31, 0, 0, 0, 38, 48, 76, 81, 92, 94, 97, 98, 103, 118, 121, 135, 147, 154, 154, 159, 161, 166, 169, 187, 195, 213, 216, 225, 226, 228, 270, 279, 288, 302, 407, 411, 520, 522, 523, 526, 540, 571], "ζ = 1/4*": [-26, 21, 33, 43, 51, 51, 78, 80, 88, 92, 92, 101, 106, 116, 119, 138, 144, 146, 153, 157, 163, 163, 173, 188, 188, 212, 222, 225, 227, 228, 269, 279, 286, 300, 408, 411, 520, 521, 524, 527, 545, 568], "ζ = 1/2": [-15, 19, 37, 51, 64, 73, 80, 81, 82, 88, 94, 103, 109, 111, 116, 134, 142, 146, 152, 155, 157, 164, 177, 183, 189, 212, 224, 226, 228, 229, 269, 280, 285, 298, 408, 411, 520, 521, 525, 527, 552, 564]}, "(0, ζ, 0)": {"ζ = 0": [0, 0, 0, 38, 48, 76, 78, 81, 89, 94, 97, 98, 103, 118, 121, 135, 144, 147, 154, 156, 159, 169, 169, 181, 188, 213, 216, 224, 228, 239, 270, 279, 288, 294, 407, 408, 522, 523, 525, 540, 544, 546], "ζ = 1/4*": [23, 32, 46, 49, 57, 78, 81, 83, 83, 88, 101, 102, 107, 118, 121, 132, 143, 144, 153, 156, 161, 165, 177, 189, 199, 215, 216, 217, 237, 242, 269, 276, 284, 287, 405, 405, 522, 523, 525, 534, 544, 548], "ζ = 1/2": [48, 48, 58, 58, 64, 64, 81, 81, 87, 87, 104, 104, 116, 116, 124, 124, 142, 142, 152, 152, 162, 162, 196, 196, 212, 212, 216, 216, 243, 243, 271, 271, 279, 279, 403, 403, 522, 522, 526, 526, 547, 547]}, "(0, 0, ζ)": {"ζ = 0": [-31, 0, 0, 0, 38, 48, 76, 81, 92, 94, 97, 98, 103, 118, 121, 139, 147, 147, 154, 159, 161, 169, 169, 187, 194, 213, 216, 225, 225, 228, 275, 279, 288, 297, 407, 408, 520, 522, 523, 536, 540, 570], "ζ = 1/4*": [-20, 25, 32, 43, 46, 49, 77, 78, 85, 87, 97, 102, 108, 116, 122, 126, 143, 150, 155, 161, 163, 169, 172, 189, 191, 210, 218, 224, 225, 228, 275, 279, 289, 295, 407, 408, 520, 523, 524, 534, 539, 570], "ζ = 1/2": [25, 28, 40, 58, 61, 61, 62, 79, 82, 91, 96, 103, 110, 110, 113, 123, 141, 151, 155, 160, 167, 168, 178, 180, 196, 206, 221, 222, 225, 228, 277, 278, 291, 291, 406, 408, 519, 523, 526, 532, 538, 570]}}, "density_of_states": {"bin_width_cm-1": 40, "percent_of_modes": [3, 14, 17, 13, 11, 13, 6, 4, 0, 0, 5, 0, 1, 12, 1], "percent_imaginary": 0.2}, "mean_frequency_cm-1": null, "zero_point_energy_meV_per_atom": null, "vibrational_entropy_J_per_K_mol_atoms": null, "isochoric_heat_capacity_J_per_K_mol_atoms": null}, "structure": {"cell": {"a": 6.602, "b": 6.659, "c": 8.261, "beta": 108.25}, "sites": [["Sr", "2e", 0.216, 0.25, 0.0482], ["Sr", "2e", 0.2751, 0.25, 0.5707], ["Si", "2e", 0.7788, 0.25, 0.2033], ["S", "2e", 0.5827, 0.25, 0.3644], ["S", "2e", 0.6134, 0.25, 0.9382], ["S", "4f", 0.0101, 0.5016, 0.737]], "relaxed_in": "r²SCAN", "starting_structure": "a calculated one from the Materials Project"}, "ground_state": {"method": "r²SCAN", "program": "our DFT code", "energy_above_hull_meV_per_atom": 0, "magnetic_order": "none"}, "notes_on_the_results": {"notes": ["There are imaginary modes at 2 of the 8 wavevectors that were calculated. The lowest calculated mode is 31i cm⁻¹ at Γ. It has 68% of its kinetic energy on S and 28% on Sr, and moves the atoms mostly along b. S moves furthest. So the crystal would distort at 0 K, unless zero-point motion prevents it. Heat can make such a structure stable, which harmonic phonons can't show.", "The sums over the modes don't count as values, since they need every mode to be real. With every imaginary mode, which is 0.2% of all, taken as a real one of the same size, the sums over the zone give a mean frequency of 216 cm⁻¹, a zero-point energy of 40.1 meV per atom, and at 298 K an entropy of 32.2 and a heat capacity of 22.2 J/(K·mol of atoms). The lowest gap in the spectrum runs from 244 to 267 cm⁻¹.", "The remaining notes are on the crystal's structure and ground state.", "Learned potentials relaxed some other structures of this formula and put them higher, and DFT didn't calculate them, so one may still be lower."]}, "run_times": {"this_property": ["Our DFT code, r²SCAN single point, 27 runs (14 atoms, 48 k-points): 18 to 29 s each on 4 vCPUs (AMD EPYC), summing to 11 min.", "Our DFT code, r²SCAN single point, 83 runs (28 atoms, 24 k-points): 11 to 25 s each on 16 vCPUs (AMD EPYC), summing to 22 min.", "Our DFT code, r²SCAN DFPT permittivity and Born charges with their ground state (14 atoms, 24 k-points, further k-points of its own for the field's response): 25 s on 16 vCPUs (AMD EPYC).", "phonopy, phonon spectrum and thermal properties from given force constants (14 atoms): 8 s on 4 vCPUs (Intel Xeon).", "phonopy, phonon density of states from given force constants (14 atoms): 3 s on 4 vCPUs (Intel Xeon).", "phonopy, phonon dispersion from given force constants (14 atoms): 1 s on 4 vCPUs (Intel Xeon).", "Together these used 6.7 vCPU-hours."]}}